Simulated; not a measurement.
{"formula": "TlMoBr5", "space_group": "P-1", "property": "band gap", "method": {"name": "HSE06, without phonons or spin–orbit coupling", "program": "dft", "known_error": "In our one test on a magnet of a 4d or 5d metal HSE06's gap was about 2 eV wider than the measured one, and in 44 magnetic insulators of 3d metals it missed by 0.7 eV on average."}, "notes": ["The least direct gap is taken within one spin.", "Spin–orbit coupling, which is left out, may narrow or close this gap.", "In our tests on 202 insulators with thallium, it took 0.15 eV off the gap in the median, and up to 1.0.", "HSE06's band edges were sought on its k-mesh, at points where the ground state's bands lie at or near their edges, and where its own levels pointed to a narrower gap. So a place that symmetry doesn't fix is usually taken from those bands, and is only rough.", "An atomic sphere holds only a third to three quarters of a 4d or 5d ion's spin.", "Coordinates of k are in the reciprocal axes of the conventional cell.", "The remaining notes are on the crystal's structure and ground state.", "r²SCAN+U+rVV10 can choose the wrong magnetic order, or give one to a crystal that really has none.", "With a U, an order of the d orbitals can distort a crystal far more than it really does."], "caution": "The crystal's structure or ground state is in some doubt; see the notes after the results.", "values": {"band_gap_eV": 0.93, "gap_type": "indirect", "valence_top_at": "near k = (0.34, 0.5, −0.1)", "conduction_bottom_at": "Γ", "least_direct_gap_eV": 1.06, "least_direct_gap_at": "Γ", "band_gap_with_spin_orbit_eV": null, "sizes_of_the_largest_moments_within_atomic_spheres_μB": {"Mo": 1.5}}, "structure": {"cell": {"a": 6.954, "b": 7.178, "c": 9.394, "alpha": 78.24, "beta": 70.69, "gamma": 74}, "sites": [["Tl", "2i", 0.1595, 0.5331, 0.7301], ["Mo", "1a", 0, 0, 0], ["Mo", "1f", 0.5, 0, 0.5], ["Br", "2i", 0.1246, 0.038, 0.6996], ["Br", "2i", 0.2531, 0.6754, 0.0234], ["Br", "2i", 0.2585, 0.1738, 0.0152], ["Br", "2i", 0.3369, 0.2998, 0.3517], ["Br", "2i", 0.3841, 0.7829, 0.3784]], "relaxed_in": "r²SCAN+U+rVV10 (U = 2.7 eV on Mo)", "starting_structure": "a calculated one from the Alexandria database"}, "ground_state": {"method": "r²SCAN+U+rVV10", "program": "dft", "energy_above_hull_meV_per_atom": 90, "band_gap_eV": 0.37, "band_gap_with_spin_orbit_eV": 0.34, "magnetic_order": "ferromagnetic", "kind_of_order_is_decided_in_this_method": false}, "notes_on_the_results": {"notes": ["Both edges belong to the majority spin.", "HSE06 with spin–orbit coupling isn't set up here for magnets. The change that the coupling makes in r²SCAN+U+rVV10 would leave a gap of 0.90 eV, but what it does to this partly filled shell there needn't hold in HSE06.", "The remaining notes are on the crystal's structure and ground state.", "The crystal's relaxation began in space group C2/c with 14 atoms in the primitive cell, and didn't keep that symmetry.", "The magnetic order is undecided, since an order that lay near or below parallel spins in rougher runs has no final run on this structure.", "The gap in r²SCAN+U+rVV10 may be too narrow, but a U on Mo or W can also open a gap in a crystal that is really a metal."]}, "run_times": {"this_property": ["HSE06 single point with band energies, 2 runs (14 atoms, 18 k-points, bands at 9 k-points, spin-polarised): 83 to 86 s each on 16 vCPUs (Intel Xeon).", "PBEsol+U single point, 5 runs (14 atoms, 8 k-points, spin-polarised): 11 to 23 s each on 4 vCPUs (Intel Xeon), summing to 85 s.", "PBEsol+U search for the lowest filling of the orbitals (14 atoms, 8 k-points, spin-polarised, light settings): 4.5 min on 4 vCPUs (Intel Xeon).", "Together these used 69 vCPU-minutes."]}}